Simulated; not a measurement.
{"formula": "TaMnIr2", "space_group": "P4/mmm", "property": "relaxed structure and formation energy", "method": {"name": "r²SCAN", "program": "dft", "known_error": "On magnetic metals in our tests, it missed measured formation enthalpies by 0.08 eV per atom and volumes by 2% on average. Its competing phases and elements may have used any of our builds. Put on one zero, their energies agreed within 0.13 meV per atom in nine of ten, but about one magnetic run in fifty ended in another state."}, "notes": ["A learned potential took the relaxation's first steps, and DFT finished it. No distortion of lower symmetry was looked for, except any that an order of spins or orbitals brings, so the crystal may be unstable against one.", "The values with spin–orbit coupling rest on a further run, with no atom moved and the spins started along c. All the others leave it out.", "The hull is built from a list of measured and predicted phases of these elements, in the same method. Most of those were relaxed by a learned potential and then loosely by DFT, which in a few left the potential's cell as it was.", "In our tests the cohesive energies of 22 transition metals missed by 0.4 eV per atom on average, and a compound carries its elements' errors in proportion.", "The states at the Fermi level are averaged over about 0.1 eV.", "The formation energy is relative to bcc Ta, antiferromagnetic δ-Mn (lower in r²SCAN than its usual form) and fcc Ir.", "Our list of phases has no other structure of this formula, so none was compared.", "r²SCAN can give a metal moments that are too large, or that the real one lacks, and can choose the wrong order."], "values": {"formation_energy_eV_per_atom": -0.602, "energy_above_hull_meV_per_atom": 0, "cohesive_energy_eV_per_atom": 6.96, "band_gap_eV": 0.0, "states_at_fermi_level_per_eV_per_atom": 0.54, "unenhanced_sommerfeld_coefficient_mJ_per_K2_per_mol_of_atoms": 1.27, "density_g_per_cm3": 17.39, "volume_Å3_per_atom": 14.81, "magnetic_order": "antiferromagnetic", "kind_of_order_is_decided_in_this_method": true, "net_moment_μB_per_formula_unit": 0.0, "formation_energy_with_spin_orbit_eV_per_atom": -0.604, "band_gap_with_spin_orbit_eV": 0.0, "states_at_fermi_level_with_spin_orbit_per_eV_per_atom": 0.53, "dimensions_of_bonding": 3, "is_polar": false, "nearest_neighbours_Å": {"Mn–Ir": 2.72, "Ta–Ir": 2.72}, "neighbours": {"Ta": "8 Ir at 2.72 Å and 4 Mn at 2.85 Å [cuboctahedron]", "Mn": "8 Ir at 2.72 Å and 4 Ta at 2.85 Å [cuboctahedron]", "Ir": "4 Ta at 2.72 Å, 4 Mn at 2.72 Å and 4 Ir at 2.85 Å [cuboctahedron]"}, "shortest_distances_of_other_pairs_Å": {"Ta–Ta": 3.64, "Mn–Mn": 3.64}, "lowest_mixture_of_other_formulas": [{"formula": "TaIr2", "space_group": "I4_1/amd", "share_of_atoms": 0.5, "formation_energy_eV_per_atom": -0.723, "structure_is_from": "our own calculations"}, {"formula": "Mn3Ir", "space_group": "Pm-3m", "share_of_atoms": 0.333, "formation_energy_eV_per_atom": -0.363, "structure_is_by_analogy": true}, {"formula": "TaIr", "space_group": "Cmcm", "share_of_atoms": 0.167, "formation_energy_eV_per_atom": -0.652, "structure_is_by_analogy": true}], "energy_above_that_mixture_meV_per_atom": -10}, "structure": {"cell": {"a": 4.035, "c": 3.637}, "sites": [["Ta", "1a", 0, 0, 0], ["Mn", "1c", 0.5, 0.5, 0], ["Ir", "2e", 0, 0.5, 0.5]], "relaxed_in": "r²SCAN", "before_relaxation": {"source": "a calculated one from the Alexandria database", "space_group": "P4/mmm", "cell": {"a": 3.926, "c": 3.802}, "sites": [["Ta", "1a", 0, 0, 0], ["Mn", "1c", 0.5, 0.5, 0], ["Ir", "2e", 0, 0.5, 0.5]]}}, "notes_on_the_results": {"notes": ["The TaIr in the mixture lies 11 meV per atom below a measured form, which is in space group Pmma (COD 1523600).", "The relaxed crystal is itself among the listed phases, one from Alexandria."]}, "run_times": {"relaxation_and_ground_state": ["The learned potential PET-OMat, first guess at the structure, which DFT may not use (4 atoms): 11 s on 4 vCPUs (AMD EPYC).", "r²SCAN single point, 12 runs (spin-polarised): from 4 s (4 atoms, 150 k-points) to 26 s (16 atoms, 144 k-points, light settings) on 4 vCPUs (AMD EPYC), summing to 2.5 min.", "r²SCAN single point (16 atoms, 144 k-points, spin-polarised, light settings): 12 s on 16 vCPUs (AMD EPYC).", "r²SCAN relaxation (4 atoms, 640 k-points, spin-polarised, 7 steps): 19 s on 4 vCPUs (AMD EPYC).", "r²SCAN relaxation, 2 runs (spin-polarised): 8 s (8 atoms, 320 k-points, 5 steps) and 15 s (4 atoms, 3,328 k-points, 4 steps) on 16 vCPUs (AMD EPYC).", "r²SCAN single point with band energies (8 atoms, 720 k-points, bands at 188 k-points, spin-polarised): 14 s on 16 vCPUs (AMD EPYC).", "r²SCAN single point with density of states (8 atoms, 200 k-points, 1,600-point k-mesh for the density of states, spin-polarised): 12 s on 16 vCPUs (Intel Xeon).", "r²SCAN+SOC single point with density of states (8 atoms, 200 k-points, 1,600-point k-mesh for the density of states): 29 s on 16 vCPUs (AMD EPYC).", "Together these used 36 vCPU-minutes."]}}